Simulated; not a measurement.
{"formula": "IrPtZn2", "space_group": "P4/mmm", "property": "relaxed structure and formation energy", "method": {"name": "r²SCAN", "program": "our DFT code", "known_error": "On alloys and other crystals with few anions or none in our tests, it missed measured formation enthalpies by 0.05 eV per atom and volumes by 1.5% on average. Its competing phases and elements may have used any of our builds. Put on one zero, their energies agreed within 0.13 meV per atom in nine of ten, but about one magnetic run in fifty ended in another state."}, "notes": ["A learned potential took the relaxation's first steps, and DFT finished it. No distortion of lower symmetry was looked for, except any that an order of spins or orbitals brings, so the crystal may be unstable against one.", "The values with spin–orbit coupling rest on a further run, with no atom moved. All the others leave it out. In our tests on six compounds, our DFT code and VASP differed by 0.01 eV per atom on average in the coupling's effect on the formation energy.", "The hull is built from a list of measured and predicted phases of these elements, in the same method. Most of those were relaxed by a learned potential and then loosely by DFT, which in a few left the potential's cell as it was.", "In our tests the cohesive energies of 22 transition metals missed by 0.4 eV per atom on average, and a compound carries its elements' errors in proportion.", "The states at the Fermi level are averaged over about 0.1 eV.", "The formation energy is relative to fcc Ir, fcc Pt and hcp Zn."], "structure": {"cell": {"a": 4.208, "c": 3.111}, "sites": [["Ir", "1a", 0, 0, 0], ["Pt", "1c", 0.5, 0.5, 0], ["Zn", "2e", 0, 0.5, 0.5]], "relaxed_in": "r²SCAN", "before_relaxation": {"source": "a calculated one from the Alexandria database", "space_group": "P4/mmm", "cell": {"a": 4.269, "c": 3.127}, "sites": [["Ir", "1a", 0, 0, 0], ["Pt", "1c", 0.5, 0.5, 0], ["Zn", "2e", 0, 0.5, 0.5]]}}, "values": {"formation_energy_eV_per_atom": -0.422, "energy_above_hull_meV_per_atom": 14, "cohesive_energy_eV_per_atom": 4.36, "band_gap_eV": 0.0, "states_at_fermi_level_per_eV_per_atom": 0.24, "unenhanced_sommerfeld_coefficient_mJ_per_K2_per_mol_of_atoms": 0.56, "density_g_per_cm3": 15.62, "volume_Å3_per_atom": 13.77, "magnetic_order": "none", "formation_energy_with_spin_orbit_eV_per_atom": -0.394, "band_gap_with_spin_orbit_eV": 0.0, "states_at_fermi_level_with_spin_orbit_per_eV_per_atom": 0.26, "dimensions_of_bonding": 3, "is_polar": false, "nearest_neighbours_Å": {"Ir–Zn": 2.62, "Pt–Zn": 2.62}, "neighbours": {"Ir": "8 Zn at 2.62 Å, 4 Pt at 2.98 Å and 2 Ir at 3.11 Å", "Pt": "8 Zn at 2.62 Å and 4 Ir at 2.98 Å", "Zn": "4 Ir at 2.62 Å, 4 Pt at 2.62 Å and 4 Zn at 2.98 Å"}, "shortest_distances_of_other_pairs_Å": {"Pt–Pt": 3.11}, "lowest_mixture_of_other_formulas": [{"formula": "IrZn", "space_group": "C2/m", "share_of_atoms": 0.5, "formation_energy_eV_per_atom": -0.24, "structure_is_from": "OQMD"}, {"formula": "PtZn", "space_group": "P4/mmm", "share_of_atoms": 0.5, "formation_energy_eV_per_atom": -0.632, "structure_is_from": "the Materials Project"}], "energy_above_that_mixture_meV_per_atom": 14}, "notes_on_the_results": {"notes": ["Another structure of this formula, one built by analogy with a form of RhPtZn₂, in space group Fm-3m, lies 9 meV per atom above the crystal.", "No lower state came from starting with parallel spins."]}, "run_times": {"relaxation_and_ground_state": ["The learned potential PET-MAD, first guess at the structure, which DFT may not use (4 atoms): 13 s on 4 vCPUs (AMD EPYC).", "Our DFT code, r²SCAN single point, 4 runs (4 atoms): from 5 s (588 k-points, light settings) to 8 s (588 k-points, spin-polarised, light settings) on 4 vCPUs (AMD EPYC), summing to 26 s.", "Our DFT code, r²SCAN relaxation (4 atoms, 686 k-points, 5 steps): 10 s on 4 vCPUs (AMD EPYC).", "Our DFT code, r²SCAN relaxation (4 atoms, 3,630 k-points, 4 steps): 9 s on 16 vCPUs (AMD EPYC).", "Our DFT code, r²SCAN single point with band energies (4 atoms, 784 k-points, bands at 354 k-points): 9 s on 4 vCPUs (AMD EPYC).", "Our DFT code, r²SCAN single point with density of states (4 atoms, 2,662 k-points): 16 s on 4 vCPUs (AMD EPYC).", "Our DFT code, r²SCAN+SOC single point with density of states (4 atoms, 2,662 k-points): 17 s on 16 vCPUs (AMD EPYC).", "Together these used 12 vCPU-minutes."]}}